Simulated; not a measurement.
{"formula": "SrFe2(SeO3)4", "space_group": "P2/m", "property": "Bader charges", "method": {"name": "r²SCAN+U (U = 2.5 eV on Fe), with Bader's analysis of the density", "program": "our DFT code", "known_error": "In our tests on over 100 crystals, our DFT code's and VASP's mean charges of an element differed by 0.01 e in the median, and by about 0.3 e at most, in perchlorates, where our DFT code's match a calculation with all the electrons."}, "notes": ["A Bader charge is not an oxidation state: in a salt it's usually smaller, and in an alloy it also counts how the atoms share the space.", "Our own script averages the atoms' charges, and gives any maximum of the density on a bond between two like atoms of a non-metal or metalloid to those atoms.", "The remaining notes are on the crystal's structure and ground state.", "In our tests on oxides, the gap in r²SCAN with a U missed measured ones by 0.5 eV on average, and was about as often too wide as too narrow.", "r²SCAN+U can choose the wrong magnetic order, or give one to a crystal that really has none."], "values": {"mean_charges_e": {"Sr": 1.72, "Fe": 2.0, "Se": 2.09, "O": -1.17}, "mean_basin_volumes_Å3": {"Sr": 17.8, "Fe": 7.6, "Se": 15.1, "O": 15.0}}, "structure": {"cell": {"a": 7.109, "b": 5.403, "c": 7.184, "beta": 91.5}, "sites": [["Sr", "1a", 0, 0, 0], ["Fe", "1c", 0, 0, 0.5], ["Fe", "1e", 0.5, 0.5, 0], ["Se", "2m", 0.4114, 0, 0.7789], ["Se", "2n", 0.2066, 0.5, 0.3909], ["O", "2m", 0.269, 0, 0.5873], ["O", "2n", 0.3942, 0.5, 0.254], ["O", "4o", 0.0727, 0.2567, 0.3063], ["O", "4o", 0.3173, 0.234, 0.9103]], "relaxed_in": "r²SCAN+U (U = 2.5 eV on Fe)", "starting_structure": "a calculated one from the Materials Project"}, "ground_state": {"method": "r²SCAN+U", "program": "our DFT code", "energy_above_hull_meV_per_atom": 5, "magnetic_order": "antiferromagnetic"}, "run_times": {"this_property": ["Our DFT code, r²SCAN+U single point with Bader charges (38 atoms, 84 k-points, spin-polarised): 2.1 min on 16 vCPUs (AMD EPYC)."]}}